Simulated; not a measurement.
{"material": "amorphous SiO₂/largely crystalline HfO₂ with an oxide layer of 75% Dy and 25% Y", "family": "dipole layers between amorphous silica and largely crystalline hafnia", "design": {"dopant": "Y", "codopant": "Dy", "share": 75}, "added_cations_1e14_per_cm2": {"Dy": 5.44, "Y": 1.81}, "method": "Learned potentials made this structure. NEP89 quenched the two films, and PET-MAD relaxed them, and then, with every mass set to 25 u, melted the middle of the stack at 5000 K, held it at 3200 K for 4.5 ps, cooled it to 1400 K in 9 ps and then to 100 K, and relaxed it. r²SCAN in our DFT code at 500 eV (PAW, Γ point, dipole correction) then relaxed it for up to 12 steps, towards 0.12 eV/Å. Atoms tagged 0 stayed where the potentials put them, and those tagged 2 moved as one body. The undoped stacks' and crystalline oxides' values were calculated beforehand in our DFT code, with the same PAW files. A threshold shift is the vacuum step of a blank, which is the same stack with a layer of HfO₂, less this stack's. The learned potential is poor for open 4f shells, so it melted Y in place of Dy, and only the DFT relaxation tells the two apart. There Dy is trivalent, with its 4f electrons held in the core, so their levels are left out of the gap.", "check_against_measurements": "This method missed its check: for six elements, differences between mean shifts were 0.32 V off, where 0.25 was allowed and predicting no change gives 0.44. That supports a large change's direction, and not its size. The other quantities are unchecked. Measured with Dy alone, in other stacks: about −0.25 V from a 1 nm cap, of which an unknown share reached the interface (Van Elshocht et al., Journal of Vacuum Science and Technology B 27, 209, 2009). Measured with Y alone, in other stacks: −0.14 V for 0.1 nm of its oxide, and −0.22 V for 0.7 nm (Zheng et al., IEEE Transactions on Electron Devices, 2022).", "limits": "There is no silicon channel, gate metal or fixed charge, and the layer was put at the interface by hand. The potentials have no explicit long-range electrostatics. PET-MAD's energies favour large dipoles more than r²SCAN's do, so it probably exaggerates differences between layers. The slab's free faces can set its gap. The melt's height is fixed by an assumed volume for each oxide, which the added thickness mostly repeats.", "note": "This is one small glass. Its step scatters from glass to glass by 0.6 to 1.2 V, depending on the layer, so only the mean of many is a prediction. A state's shares are as our DFT code divides it among the atoms, and another division would give other shares.", "caution": "Some of these results are doubtful; see the notes after them.", "zero_of_the_shifts": "The blank only adds HfO₂ to HfO₂, which should shift nothing, yet its vacuum step lies 0.26 ± 0.05 V from that of the stack with no layer, for an unknown cause. So the zero of these shifts is unsure by about that much, and those from the blank were mostly more negative than the measured ones.", "threshold_shift_of_all_cells_V": {"mean": -0.321, "standard_error": 0.068, "cells": 128, "mean_from_the_stack_with_no_layer": -0.056}, "r2SCAN": {"vacuum_step_hafnia_less_silica_eV": -0.946, "slab_gap_eV": 4.109, "highest_filled_state_shares": {"O": 0.94, "Si": 0.0, "Hf": 0.04, "Y": 0.0, "Dy": 0.02}, "lowest_empty_state_shares": {"O": 0.44, "Si": 0.01, "Hf": 0.5, "Y": 0.01, "Dy": 0.05}, "threshold_shift_V": -0.981, "largest_force_left_eV_per_angstrom": 0.095, "dopants": {"Dy": {"effective_coordination_number": 5.44, "oxygen_bond_angstrom": 2.261, "share_of_its_oxygens_on_Si": 0.38, "share_of_its_oxygens_on_Hf": 0.74}, "Y": {"effective_coordination_number": 5.39, "oxygen_bond_angstrom": 2.288, "share_of_its_oxygens_on_Si": 0.36, "share_of_its_oxygens_on_Hf": 0.73}}, "Si_O_Si_bridges": 39, "oxygens_on_one_Si": 18, "O_O_bonds": 0}, "structure_from_the_learned_potentials": {"cell_angstrom": [10.5, 10.5, 29.0], "elements": "O O O O Si O O Si Si Si O O Si O O O O Si Si O O O O O Si Si O Si O O O O O Si Si Si O Si Si Si Si O O O O O O Si O O O O O O O O O O Si Si Si O O Si O O Si O O O Si O O O O O Hf O O Hf O O O O Hf O O O O O O O Hf O Hf O Hf O O Hf O O Hf Hf Hf Hf O Hf Hf O O Hf O O Hf O O O O O O Hf Hf O Hf O O O O O Hf Hf Hf O O Hf O Hf O O Hf O O O O O O Y Y Dy O Dy O O Dy Dy O O O O O O Dy Dy", "tags": "10110100000110001001000101100101011111111000110110010101111011101001000121111222212212211111221112221112111221121212212121112112121222221221122211111111111111111111", "positions_angstrom": [[1.29, 8.567, 12.787], [8.428, 9.501, 7.421], [1.201, 2.508, 9.653], [9.593, 7.623, 15.243], [6.46, 1.243, 5.945], [8.441, 8.41, 12.205], [7.334, 5.438, 5.662], [0.918, 10.482, 6.459], [5.293, 10.36, 8.189], [8.407, 6.592, 6.12], [3.147, 2.494, 6.028], [10.353, 5.685, 16.465], [7.097, 8.217, 11.34], [2.041, 4.934, 5.998], [6.105, 4.55, 7.911], [6.341, 0.931, 7.537], [3.617, 8.032, 11.607], [0.314, 2.493, 8.272], [7.405, 8.448, 8.117], [1.684, 9.301, 10.217], [0.814, 1.424, 7.181], [8.409, 8.034, 5.29], [5.873, 8.886, 7.728], [4.935, 5.133, 10.214], [0.693, 5.272, 6.866], [4.451, 9.102, 12.532], [5.466, 1.7, 11.903], [3.574, 0.929, 6.073], [9.287, 2.164, 8.665], [5.269, 2.664, 9.512], [3.861, 0.274, 7.549], [2.109, 0.623, 14.572], [2.281, 0.068, 5.561], [0.407, 9.324, 9.213], [2.015, 8.193, 11.376], [9.673, 5.984, 14.986], [0.088, 5.745, 13.654], [0.41, 6.47, 9.578], [8.999, 1.316, 9.997], [3.608, 6.42, 16.478], [2.648, 1.051, 13.094], [7.872, 6.982, 7.612], [10.147, 10.115, 5.51], [5.003, 0.852, 5.275], [5.967, 9.221, 11.96], [10.154, 7.905, 9.367], [0.218, 3.897, 7.53], [5.849, 1.44, 10.394], [1.444, 1.284, 12.038], [9.927, 5.966, 6.095], [1.153, 6.205, 8.093], [6.503, 6.708, 11.601], [7.592, 0.254, 5.284], [3.419, 2.454, 13.507], [3.555, 4.084, 8.038], [5.2, 0.086, 9.769], [1.541, 6.74, 10.762], [7.455, 1.182, 10.3], [0.786, 2.504, 11.23], [6.264, 4.364, 6.28], [5.697, 5.314, 11.649], [9.893, 10.469, 9.832], [9.862, 5.421, 10.212], [4.898, 4.13, 8.952], [9.629, 2.257, 11.243], [6.743, 2.852, 5.83], [3.355, 4.049, 6.413], [0.946, 3.855, 12.076], [0.94, 9.397, 7.663], [4.732, 4.597, 5.724], [8.635, 9.6, 5.812], [7.382, 8.461, 9.754], [4.622, 9.447, 21.91], [8.912, 9.453, 17.961], [4.1, 0.352, 16.273], [6.095, 0.943, 19.7], [0.596, 3.839, 16.943], [7.391, 0.7, 23.67], [2.093, 9.445, 21.704], [0.851, 2.447, 23.292], [7.391, 7.703, 23.681], [8.403, 5.014, 14.717], [7.39, 4.196, 23.676], [4.948, 4.201, 23.718], [4.985, 0.499, 18.135], [4.947, 7.695, 23.721], [4.626, 2.449, 21.905], [6.015, 9.198, 18.376], [6.887, 1.154, 17.027], [6.698, 8.82, 15.659], [3.297, 4.311, 20.014], [1.582, 1.995, 17.181], [6.096, 2.448, 23.299], [9.869, 9.446, 21.913], [5.493, 2.996, 13.346], [5.027, 3.174, 15.353], [7.25, 0.169, 15.383], [4.949, 0.7, 23.721], [7.342, 5.956, 21.721], [6.094, 9.447, 23.302], [3.61, 10.495, 12.378], [2.976, 7.661, 20.003], [7.312, 2.624, 19.655], [0.846, 5.948, 23.295], [4.885, 4.506, 18.572], [1.817, 9.282, 19.308], [8.592, 0.858, 20.021], [3.508, 7.697, 22.19], [6.09, 5.948, 23.302], [1.968, 3.81, 15.395], [8.678, 4.054, 20.104], [8.755, 7.699, 22.203], [5.121, 5.817, 16.333], [7.34, 9.449, 21.717], [6.103, 7.558, 17.098], [4.625, 5.949, 21.902], [10.203, 4.201, 23.723], [9.457, 2.75, 16.786], [2.144, 7.701, 23.668], [7.004, 1.906, 14.259], [9.871, 5.951, 21.909], [1.987, 5.916, 19.579], [7.605, 9.659, 19.59], [0.764, 0.459, 19.354], [3.511, 4.199, 22.187], [5.888, 3.978, 20.177], [6.851, 4.201, 12.096], [2.098, 2.45, 21.704], [0.928, 4.173, 18.857], [2.144, 4.194, 23.661], [3.297, 2.203, 15.846], [3.513, 0.698, 22.187], [8.759, 4.2, 22.201], [10.204, 0.699, 23.721], [9.873, 2.451, 21.909], [0.849, 9.445, 23.294], [8.405, 7.852, 20.101], [8.761, 0.699, 22.199], [2.144, 0.695, 23.658], [9.204, 10.498, 15.195], [9.827, 7.761, 17.422], [2.095, 5.954, 21.708], [10.202, 7.696, 23.725], [7.346, 2.453, 21.715], [1.096, 9.207, 17.236], [2.667, 6.578, 15.18], [6.822, 3.867, 17.964], [10.232, 0.628, 17.339], [2.304, 4.986, 13.597], [2.163, 2.273, 19.364], [8.01, 6.864, 17.519], [9.851, 9.04, 13.598], [5.622, 6.371, 18.814], [3.354, 0.143, 19.325], [2.862, 9.122, 15.428], [7.396, 3.388, 15.999], [2.976, 5.578, 17.745], [4.396, 8.728, 14.065], [4.094, 2.532, 17.904], [3.951, 7.962, 16.967], [0.563, 7.295, 18.961], [4.567, 4.92, 12.795], [7.588, 5.851, 19.531], [9.269, 4.67, 12.096]]}, "structure_after_r2SCAN": {"cell_angstrom": [10.5, 10.5, 29.0], "elements": "O O O O Si O O Si Si Si O O Si O O O O Si Si O O O O O Si Si O Si O O O O O Si Si Si O Si Si Si Si O O O O O O Si O O O O O O O O O O Si Si Si O O Si O O Si O O O Si O O O O O Hf O O Hf O O O O Hf O O O O O O O Hf O Hf O Hf O O Hf O O Hf Hf Hf Hf O Hf Hf O O Hf O O Hf O O O O O O Hf Hf O Hf O O O O O Hf Hf Hf O O Hf O Hf O O Hf O O O O O O Y Y Dy O Dy O O Dy Dy O O O O O O Dy Dy", "tags": "10110100000110001001000101100101011111111000110110010101111011101001000121111222212212211111221112221112111221121212212121112112121222221221122211111111111111111111", "positions_angstrom": [[1.617, 8.512, 12.745], [8.428, 9.501, 7.421], [1.233, 2.505, 9.615], [9.811, 7.616, 15.077], [6.46, 1.243, 5.945], [8.625, 8.377, 12.118], [7.334, 5.438, 5.662], [0.918, 10.482, 6.459], [5.293, 10.36, 8.189], [8.407, 6.592, 6.12], [3.147, 2.494, 6.028], [10.546, 5.594, 16.219], [7.249, 8.21, 11.315], [2.041, 4.934, 5.998], [6.105, 4.55, 7.911], [6.341, 0.931, 7.537], [3.829, 8.028, 11.335], [0.314, 2.493, 8.272], [7.405, 8.448, 8.117], [1.76, 9.282, 10.173], [0.814, 1.424, 7.181], [8.409, 8.034, 5.29], [5.873, 8.886, 7.728], [4.973, 5.187, 10.16], [0.693, 5.272, 6.866], [4.627, 8.984, 12.41], [5.55, 1.608, 11.875], [3.574, 0.929, 6.073], [9.287, 2.164, 8.665], [5.271, 2.671, 9.536], [3.861, 0.274, 7.549], [2.167, 0.573, 14.421], [2.281, 0.068, 5.561], [0.452, 9.3, 9.216], [2.212, 8.158, 11.267], [9.877, 6.002, 14.772], [0.255, 5.83, 13.414], [0.47, 6.452, 9.587], [9.032, 1.281, 9.978], [3.833, 6.397, 16.134], [2.772, 0.971, 12.97], [7.872, 6.982, 7.612], [10.147, 10.115, 5.51], [5.003, 0.852, 5.275], [6.156, 9.246, 11.929], [10.208, 7.886, 9.41], [0.218, 3.897, 7.53], [5.89, 1.419, 10.358], [1.598, 1.19, 11.88], [9.927, 5.966, 6.095], [1.153, 6.205, 8.093], [6.612, 6.72, 11.564], [7.592, 0.254, 5.284], [3.569, 2.354, 13.365], [3.555, 4.084, 8.038], [5.201, 0.077, 9.761], [1.667, 6.707, 10.711], [7.488, 1.139, 10.242], [0.848, 2.427, 11.193], [6.264, 4.364, 6.28], [5.785, 5.343, 11.57], [9.942, 10.448, 9.812], [9.942, 5.39, 10.202], [4.898, 4.13, 8.952], [9.695, 2.166, 11.24], [6.743, 2.852, 5.83], [3.355, 4.049, 6.413], [1.007, 3.76, 12.051], [0.94, 9.397, 7.663], [4.732, 4.597, 5.724], [8.635, 9.6, 5.812], [7.452, 8.479, 9.73], [5.007, 9.284, 21.468], [9.098, 9.38, 17.53], [4.316, 0.254, 15.922], [6.421, 0.789, 19.313], [0.818, 3.753, 16.665], [7.776, 0.538, 23.228], [2.478, 9.282, 21.262], [1.236, 2.284, 22.85], [7.775, 7.54, 23.239], [8.628, 5.012, 14.409], [7.775, 4.033, 23.234], [5.332, 4.038, 23.276], [5.27, 0.357, 17.759], [5.332, 7.532, 23.279], [5.011, 2.286, 21.463], [6.275, 9.062, 17.986], [7.138, 1.074, 16.681], [6.932, 8.816, 15.256], [3.632, 4.155, 19.622], [1.799, 1.916, 16.896], [6.48, 2.285, 22.856], [10.254, 9.284, 21.471], [5.614, 3.004, 13.204], [5.236, 3.12, 15.182], [7.493, 0.156, 15.006], [5.333, 0.537, 23.279], [7.726, 5.793, 21.279], [6.479, 9.284, 22.86], [3.765, 10.372, 12.389], [3.38, 7.52, 19.607], [7.643, 2.479, 19.22], [1.23, 5.785, 22.852], [5.166, 4.328, 18.202], [2.175, 9.133, 18.952], [8.938, 0.723, 19.525], [3.892, 7.535, 21.748], [6.475, 5.786, 22.86], [2.166, 3.767, 15.143], [9.003, 3.905, 19.65], [9.139, 7.536, 21.761], [5.334, 5.917, 15.731], [7.725, 9.286, 21.275], [6.352, 7.48, 16.63], [5.009, 5.787, 21.46], [10.588, 4.038, 23.281], [9.68, 2.662, 16.504], [2.529, 7.538, 23.226], [7.249, 1.942, 13.963], [10.255, 5.788, 21.467], [2.341, 5.799, 19.192], [7.867, 9.545, 19.169], [1.11, 0.299, 19.035], [3.895, 4.036, 21.744], [6.223, 3.848, 19.797], [6.932, 4.205, 11.952], [2.482, 2.287, 21.262], [1.242, 4.092, 18.544], [2.529, 4.032, 23.219], [3.476, 2.11, 15.599], [3.897, 0.535, 21.745], [9.143, 4.037, 21.759], [10.588, 0.536, 23.279], [10.258, 2.288, 21.467], [1.234, 9.282, 22.852], [8.795, 7.697, 19.564], [9.146, 0.536, 21.756], [2.528, 0.533, 23.216], [9.435, 10.515, 14.873], [10.034, 7.665, 17.265], [2.479, 5.791, 21.266], [10.586, 7.533, 23.283], [7.731, 2.291, 21.273], [1.289, 9.1, 16.912], [2.727, 6.564, 14.972], [7.094, 3.758, 17.592], [10.477, 0.524, 17.086], [2.412, 5.026, 13.389], [2.483, 2.142, 19.01], [8.21, 6.739, 17.088], [10.113, 9.0, 13.436], [5.868, 6.194, 18.318], [3.693, 0.041, 19.018], [2.97, 9.018, 15.128], [7.725, 3.324, 15.657], [3.327, 5.43, 17.369], [4.547, 8.396, 13.865], [4.338, 2.377, 17.598], [4.121, 7.92, 16.699], [0.945, 7.213, 18.674], [4.656, 4.914, 12.69], [7.816, 5.681, 19.088], [9.338, 4.604, 12.065]]}, "notes_on_the_results": {"known_limit": "Where our DFT code holds a lanthanide's 4f shell in the core, it uses pslibrary's PAW files with an added f projector. That projector was set by agreement with VASP, so a repeat in VASP isn't wholly independent. "}, "run_times": ["melt and quench of 2 cells with the learned potential PET-MAD, 64 runs (164 atoms): 2,912 to 4,964 s each on 4 vCPUs (AMD EPYC, Intel Xeon).", "r²SCAN relaxation in our DFT code, 128 runs (164 atoms): 131 to 1,145 s each on 16 vCPUs (AMD EPYC, Intel Xeon).", "HSE06 single point in our DFT code, 4 runs (164 atoms): 548 to 1,209 s each on 16 vCPUs (AMD EPYC, Intel Xeon)."]}